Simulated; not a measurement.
{"formula": "FeNi4", "space_group": "I4/m", "property": "surface energy and work function", "of": {"face": "(1 0 1)", "terminations": ["Fe, with Ni at 0.59 Å beneath it as cut", "Ni, with Ni at 0.60 Å, Ni at 1.19 Å and Ni at 1.79 Å beneath it as cut"]}, "method": {"name": "r²SCAN on a slab", "program": "dft", "known_error": "In our r²SCAN tests on four faces of Fe and Ni, work functions were 0.25 to 1.0 eV too low, and Fe's mean surface energy matched measurement; other magnets' are untested."}, "notes": ["The slab was started in the crystal's magnetic order, and no other was tried at the face.", "The surface stress is rough: in our test on one face of a metal, it went from 0.8 to 1.9 N/m with the mesh and the thickness.", "The moments are sizes, for each element's outermost atoms, however deep those lie. Each is within a sphere whose radius is about 0.4 of its atom's shortest bond, so a change in that bond at the face changes the value by that alone.", "The cut breaks 38.5 Ni–Ni (2.47 to 2.48 Å) and 33.0 Fe–Ni (2.47 to 2.49 Å) bonds per nm², for the two new faces together.", "The slab's two sides differ, so its energy and stress are their means, and any pair of numbers is in the order of the terminations.", "The slab is bare and stoichiometric. A learned potential (PET-OMat) chose its cut and starting positions, from which r²SCAN relaxed it, with its middle held. A reconstruction may have been missed, and no other thickness was tried.", "The remaining notes are on the crystal's structure and ground state.", "r²SCAN puts the magnetic metals Cr, Fe and Co too low in energy beside many of their compounds, so one that has been made can seem unstable, most of all where that element is among its competing phases.", "r²SCAN can give a metal moments that are too large, or that the real one lacks, and can choose the wrong order."], "structure": {"cell": {"a": 5.539, "c": 3.514}, "sites": [["Fe", "2a", 0, 0, 0], ["Ni", "8h", 0.1985, 0.3991, 0]], "relaxed_in": "r²SCAN", "starting_structure": "a calculated one from the Alexandria database", "slab": {"atoms": 20, "thickness_A": 11.9, "surface_cell": {"a": 4.29, "b": 4.29, "gamma": 80.4}}}, "values": {"mean_surface_energy_J_per_m2": 2.59, "work_function_eV": [3.99, 4.39], "mean_tensile_surface_stress_averaged_over_directions_N_per_m": 1.9, "outer_atoms_move_out_from_slab_middle_A": [{"Fe": -0.16}, {"Ni": -0.16}], "moment_within_spheres_of_topmost_atoms_μB": [{"Fe": 3.23, "Ni": 0.82}, {"Fe": 3.09, "Ni": 1.0}], "their_moment_within_spheres_in_the_crystal_μB": [{"Fe": 3.09, "Ni": 0.77}, {"Fe": 3.09, "Ni": 0.77}]}, "measured": ["Measured on Ni80Fe20 (Fm-3m): work function 5 eV."], "ground_state": {"method": "r²SCAN", "program": "dft", "energy_above_hull_meV_per_atom": 44, "magnetic_order": "ferromagnetic"}, "notes_on_the_results": {"notes": ["Another cut of this face gives 2.61 J/m²."]}, "run_times": {"this_property": ["The learned potential PET-OMat, first guess at the structure, which DFT may not use (5 atoms): 8 s on 4 vCPUs (AMD EPYC).", "The learned potential PET-OMat, screening and relaxations of candidate slabs, 3 runs (at most 96 atoms): from 36 s (1 face) to 1.7 min (15 faces) on 16 vCPUs (AMD EPYC), summing to 2.9 min.", "r²SCAN relaxation in a fixed cell (30 atoms, 54 k-points, spin-polarised, cell with vacuum, 4 steps): 2.9 min on 16 vCPUs (Intel Xeon).", "r²SCAN relaxation in a fixed cell (20 atoms, 81 k-points, spin-polarised, cell with vacuum, 5 steps): 8 s on one H100 GPU.", "r²SCAN single point (30 atoms, 117 k-points, spin-polarised, cell with vacuum): 7 s on one H100 GPU.", "r²SCAN single point, 2 runs (5 atoms, spin-polarised): 2.0 min (3,718 k-points) and 5.6 min (3,861 k-points) on 4 vCPUs (Intel Xeon).", "r²SCAN single point (20 atoms, 169 k-points, spin-polarised, cell with vacuum): 2.5 min on 16 vCPUs (AMD EPYC).", "r²SCAN relaxation in a fixed cell, 2 runs (spin-polarised, cell with vacuum): 35 s (15 atoms, 121 k-points, 4 steps) and 3.8 min (40 atoms, 45 k-points, 5 steps) on 16 vCPUs (AMD EPYC).", "r²SCAN single point, 4 runs (spin-polarised): from 44 s (15 atoms, 256 k-points, cell with vacuum) to 3.9 min (40 atoms, 91 k-points, cell with vacuum) on 16 vCPUs (AMD EPYC), summing to 6.9 min.", "Together these used 5.8 vCPU-hours and 15 s of an H100.", "These runs were for 4 cuts of its faces together."]}}